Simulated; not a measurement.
{"formula": "Ba2ThS6", "space_group": "P4_2/nmc", "property": "orbital make-up of the electronic states", "method": {"name": "r²SCAN+rVV10, with Löwdin's projections of the states", "program": "our DFT code", "known_error": "In our tests on 61 crystals, our DFT code and VASP agreed within 0.05 eV on a centre and 1 point on a share nine times in ten, but another choice of orbitals often changes a share by 10 to 60% of itself, and typically moves a centre by 0.1 eV, or by 0.3 for an early metal's d and 0.7 for a metal's p."}, "notes": ["Our DFT code projects the states on free atoms' orbitals, made orthogonal by Löwdin's method, and our own script averages over energy, so counts and shares are approximate.", "A shell's centre is the mean energy of the middle 80% of its filled states, over all its element's atoms, and its marks are the means around their 10% and 90% points. Its count includes its share of the bonds, so a formally empty shell has one too.", "Energies are from the valence-band top, and states are counted down to −12 eV, or −17 for Ba 5p, Th 6d and S 3p. A shell may have gaps between its marks, so its centre is a mean and needn't be a level. Weight in a distant band can pull a mark far out, and the centre too.", "The shares of the highest filled and the lowest empty state are means over any states that are degenerate with them. Those within 0.3 eV can differ, since a flatter band nearby can outweigh that state.", "In reality the 5f states of Th are much changed by spin–orbit coupling and by correlation, which are left out, so their figures are only a rough guide.", "The rest of the states lies in shells that aren't named, such as most elements' outer s, or in no orbital, as between the atoms. Most metals' empty p shells aren't projected on, so their neighbours' counts and shares take in part of that weight.", "The empty d shell of Ba is projected on for the shares, and not for the counts.", "The d shells of Ba and Th are wide enough to take in part of the neighbours' states, so their weight in the filled states can be too high.", "The f shell of Th is empty in the free atom, so its count is mixed in from other states, and its weight in the filled states depends much on the projection.", "These states are calculated without spin–orbit coupling, which would split Ba 5p, Th 5f and Th 6d.", "The remaining notes are on the crystal's structure and ground state.", "The gap in r²SCAN+rVV10 is typically 20 to 30% too narrow, by our tests."], "values": {"filled_shells": {"Ba 5p": {"electrons_per_atom": 6.0, "centre_eV": -12.46, "lower_mark_eV": -12.8, "upper_mark_eV": -11.5}, "Th 6d": {"electrons_per_atom": 2.4, "centre_eV": null, "lower_mark_eV": null, "upper_mark_eV": -1.4}, "Th 5f": {"electrons_per_atom": 0.7, "centre_eV": -1.54, "lower_mark_eV": -5.2, "upper_mark_eV": -0.5}, "S 3p": {"electrons_per_atom": 4.7, "centre_eV": -2.37, "lower_mark_eV": -5.0, "upper_mark_eV": -0.6}}, "shares_within_0.3_eV_of_the_valence_band_top_percent": {"S 3p": 89, "Ba 5d": 4, "Th 6d": 2, "Th 5f": 2, "the rest": 3}, "shares_within_0.3_eV_of_the_conduction_band_bottom_percent": {"S 3p": 60, "Ba 5d": 18, "Th 6d": 2, "Th 5f": 1, "the rest": 18}, "shares_of_the_highest_filled_state_percent": {"S 3p": 93, "Th 6d": 2, "Th 5f": 2, "Ba 5d": 1, "the rest": 3}, "shares_of_the_lowest_empty_state_percent": {"S 3p": 57, "Ba 5d": 20, "Th 6d": 3, "Th 5f": 1, "the rest": 19}}, "structure": {"origin_choice": 2, "cell": {"a": 5.499, "c": 16.002}, "sites": [["Ba", "4c", 0.75, 0.25, 0.1132], ["Th", "2a", 0.75, 0.25, 0.75], ["S", "4d", 0.25, 0.25, 0.2233], ["S", "8g", 0.25, 0.5599, 0.4185]], "relaxed_in": "r²SCAN+rVV10", "starting_structure": "a measured one from the Crystallography Open Database"}, "ground_state": {"method": "r²SCAN+rVV10", "program": "our DFT code", "energy_above_hull_meV_per_atom": 0, "magnetic_order": "none"}, "notes_on_the_results": {"notes": ["Part of Th 6d lies far down, among the s bands, which pull its lower mark down to −12.2 eV, and can pull its centre too, which comes out at −4.16 eV, so neither is given as a value.", "The highest energy at which Ba 5p holds most of the states is −12.17 eV, and the next band begins 0.40 eV above that."]}, "run_times": {"this_property": ["Our DFT code, r²SCAN+rVV10 single point with density of states, 2 runs (18 atoms, 75 k-points, 400-point k-mesh for the density of states): 40 to 51 s each on 16 vCPUs.", "Of these, the runs added for the analysis of the shells (methods run: r²SCAN+rVV10) used 14 vCPU-minutes.", "Of these, the runs added for the analysis of the band edges (methods run: r²SCAN+rVV10) used 11 vCPU-minutes.", "A calculation may also rest on runs that weren't added for it."]}}